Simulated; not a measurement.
{"formula": "K2ZnPu3O12", "space_group": "P-1", "property": "refractive index and optical absorption", "method": {"name": "r²SCAN by independent particles, moved to HSE06's gap, without excitons, local fields, phonons or spin–orbit coupling", "program": "dft", "known_error": "We have no test on magnets, and in our tests on 54 other crystals with direct gaps over 1.2 eV, it missed the refractive index measured below the gap by 3% on average."}, "notes": ["Spin–orbit coupling, which is left out, splits a partly filled f shell, and may change the gap and this spectrum markedly.", "The onsets share the error of HSE06's gap. We have no test on such magnets, and in our tests on four magnetic dioxides of actinides HSE06 missed the measured gap by 0.3 eV on average.", "Coordinates of k are in the reciprocal axes of the conventional cell.", "The remaining notes are on the crystal's structure and ground state.", "A partly filled 5f shell has several states in r²SCAN, and a calculation can end in one that is up to 0.1 eV per atom above the lowest, with another gap and another ranking of the magnetic orders. An order of the 5f electrons can distort a crystal far more here than it really does: in our tests it strained a cubic one by 3.5%.", "r²SCAN puts the filled 5f levels of plutonium too high and the empty ones too low, so the real gap may be much wider than r²SCAN's, as it was by 1.5 to 2 eV in our tests of three dioxides.", "With spin–orbit coupling a gap in r²SCAN is usually too narrow, so it needn't be nearer the real one than the gap without.", "r²SCAN can choose the wrong magnetic order, or give one to a crystal that really has none."], "caution": "Some of these results are doubtful; see the notes after them.", "structure": {"cell": {"a": 7.275, "b": 7.365, "c": 7.45, "alpha": 64.42, "beta": 64.56, "gamma": 64.97}, "sites": [["K", "2i", 0.498, 0.6699, 0.6908], ["Zn", "1a", 0, 0, 0], ["Pu", "1b", 0, 0, 0.5], ["Pu", "1c", 0, 0.5, 0], ["Pu", "1d", 0.5, 0, 0], ["O", "2i", 0.0522, 0.0638, 0.6843], ["O", "2i", 0.0705, 0.6638, 0.703], ["O", "2i", 0.073, 0.6829, 0.0519], ["O", "2i", 0.3011, 0.9378, 0.3497], ["O", "2i", 0.3174, 0.9517, 0.9235], ["O", "2i", 0.3355, 0.3137, 0.9401]], "relaxed_in": "r²SCAN", "starting_structure": "a calculated one from the Alexandria database"}, "values": {"refractive_index_at_long_wavelengths": 2.09, "electronic_permittivity": 4.35, "refractive_index_at_589_nm": 2.24, "refractive_index_at_589_nm_by_polarisation": {"at 32° from b": 2.16, "at 51° from c": 2.21, "at 47° from a": 2.36}, "birefringence_at_long_wavelengths": 0.074, "birefringence_at_589_nm": 0.2, "abbe_number": null, "onset_of_direct_absorption_at_1_per_μm_eV": 2.46, "onset_above_band_gap_eV": 0.0, "onset_of_direct_absorption_at_10_per_μm_eV": 3.63, "direct_absorption_at_589_nm_per_μm": 0, "efficiency_of_an_ideal_solar_cell_0.5_μm_thick_by_direct_absorption_percent": 13.1}, "ground_state": {"method": "r²SCAN", "program": "dft", "energy_above_hull_meV_per_atom": 89, "magnetic_order": "ferrimagnetic", "kind_of_order_is_decided_in_this_method": false}, "notes_on_the_results": {"notes": ["Every transition is moved up by 1.53 eV, which makes the least direct gap 2.46 eV, as in HSE06. That is also its band gap.", "The transition across r²SCAN's least direct gap, at the zone-boundary point k = (0.5, 0, 0), is weak: its Kane energy 2|p|²/m is 0.12 eV, as a mean over polarisations. No transition at that point up to 3.0 eV higher has a mean Kane energy of 1 eV.", "Some polarisation reaches 1 per μm at 2.46 eV, and at 3.54 eV all of them do, a spread of 1.08 eV. The first polarisation lies at 53° from a and the last at 35° from b, 87° apart.", "Up to 9 eV, the mean ε₂, smoothed by 0.1 eV, has peaks of 1.1 at 3.0 eV, 3.8 at 4.0 eV and 4.7 at 7.4 eV.", "The mean index rises by 0.0071 from 656 to 486 nm, for an Abbe number of 174.2, which doesn't count, since the crystal absorbs at or near those wavelengths.", "The mean indices, the absorption, its onsets and the efficiency are from n and k averaged over the three principal polarisations, whose permittivities are the eigenvalues of the complex tensor. The electronic permittivity is the mean of those eigenvalues in the static limit, and so needn't be the mean index squared.", "Sunlight (AM1.5G) offers 6.7 mA/cm² above the band gap of 2.46 eV, of which a film 500 nm thick on a mirror, with no reflection at its front, absorbs 6.6. With only the radiative loss of a perfect absorber with that gap, a film's efficiency would be 13.1%. That is as uncertain as the absorption near the edge.", "The shift exceeds the gap that it corrects, so the strength of the absorption near the edge is uncertain. Where that absorption is strong, the index is uncertain too, even at long wavelengths. In a magnet one shift for all transitions is crude, and those within an ion's own shell, which colour many such crystals, are missing. With Pu, spin–orbit coupling could lower the edge by anything from almost nothing to about 1.2 eV, and no value from this spectrum is corrected for that. If p, d or f levels of Pu form a band edge, spin–orbit coupling mixes them, which can brighten a weak or forbidden transition, though not one that parity forbids, and can shrink the spread between polarisations. r²SCAN misplaces the f levels of Pu, so the transitions from or to them are unreliable.", "The remaining notes are on the crystal's structure and ground state.", "The crystal's relaxation began in space group R-3m with 18 atoms in the primitive cell, and didn't keep that symmetry.", "The ground state's moments on plutonium are the spins alone, without the orbital moments that spin–orbit coupling brings. The real moments on plutonium, and their order, may be quite different, or they may vanish."]}, "run_times": {"this_property": ["HSE06 single point with band energies, 2 runs (18 atoms, 3×3×3 k-mesh, bands at 10 k-points, spin-polarised): 15 to 27 min each on 16 vCPUs (Intel Xeon).", "PBEsol+U single point, 2 runs (18 atoms, 12 k-points, spin-polarised): 46 to 64 s each on 4 vCPUs (Intel Xeon).", "PBEsol+U search for the lowest filling of the orbitals (18 atoms, 12 k-points, spin-polarised, light settings): 1.9 min on 4 vCPUs (Intel Xeon).", "r²SCAN single point with independent-particle optics, 2 runs (18 atoms, 5×5×5 k-mesh, spin-polarised): 3.2 min (1 k-point for the optics, 61 empty bands) and 21 min (99 empty bands, k·p interpolation between the k-points) on 16 vCPUs (Intel Xeon).", "Together these used 18 vCPU-hours."]}}